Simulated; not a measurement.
{"formula": "Ta2GeC", "space_group": "P6_3/mmc", "property": "optical response and colour of a metal", "method": {"name": "r²SCAN", "program": "dft", "known_error": "In our tests on 21 metals, its reflectance near 633 nm missed the measured one by 4 percentage points in the median, but by 19 to 28 in copper, TiN and AuAl₂, and in an earlier test by 38 in VN."}, "notes": ["The spectrum is that of independent particles, without local fields or spin–orbit coupling. The free electrons' damping isn't calculated, but taken as 0.1 eV. The transitions between bands are smeared by 0.1 eV, and their lifetimes, which would smooth peaks and dips, are left out.", "A reflectance is a flat surface's at normal incidence, and the colour is that of its mirror reflection in daylight. They and ε are means over polarisations. The film is free-standing and has that mean ε, and the sunlight is AM1.5G. The sphere is far smaller than the wavelength, and a value for a range is a mean over photon energy. The dip is the lowest clear local minimum from 390 to 750 nm, and its place is only rough.", "The lowest plasmon is taken as the first energy at which ε₁ rises through zero with an ε₂ under 2, or under 5 if that zero is sharp. The strongest peak of energy loss can lie far higher. Over 8 eV ε₁ often grazes zero, so the plasmon can be many eV wide, and another zero could have counted. Its energy hasn't been tested against measurement."], "structure": {"cell": {"a": 3.257, "c": 12.316}, "sites": [["Ta", "4f", "1/3", "2/3", 0.5937], ["Ge", "2c", "1/3", "2/3", 0.25], ["C", "2a", 0, 0, 0]], "relaxed_in": "r²SCAN", "starting_structure": "a calculated one, made by putting other elements into a structure from the Materials Project or the Crystallography Open Database and relaxing it with the learned potential PET-OMat"}, "values": {"unscreened_plasma_energy_of_free_electrons_eV": 4.72, "least_unscreened_plasma_energy_over_polarisations_eV": 4.55, "polarisation_of_plasmon_and_onset": "none, as they are those of the mean ε", "lowest_plasmon_eV": 21.61, "interband_onset_eV": null, "reflectance_percent": {"450 nm": 48, "550 nm": 50, "633 nm": 56, "650 nm": 57}, "permittivity_at_633_nm": {"ε1": -1.7, "ε2": 22}, "dip_in_reflectance": {"wavelength_nm": 440, "reflectance_percent": 47}, "interband_ε2": {"0.5 eV": 30, "0.75 eV": 35, "1 eV": 40, "1.25 eV": 31, "1.5 eV": 28, "2 eV": 21, "3 eV": 17, "5 eV": 12}, "plasmonic_quality_−ε1/ε2_at_633_nm": 0.07, "colour_CIELAB": {"L*": 77, "a*": 2, "b*": 2, "C*": 2}, "sunlight_absorbed_by_an_opaque_piece_percent": 43, "daylight_through_a_10_nm_film_percent": 24, "width_of_hyperbolic_range_eV": 0.0, "absorption_of_a_small_sphere_in_water_um2_per_um3": {"400 to 700 nm": 13, "700 to 1350 nm": 4.5}, "mean_interband_ε2_from_800_to_2500_nm": 34}, "ground_state": {"method": "r²SCAN", "program": "dft", "energy_above_hull_meV_per_atom": 1, "magnetic_order": "none"}, "notes_on_the_results": {"notes": ["The free electrons' plasma energy is 4.72 eV (4.6 across c and 5.0 along c). The mean ε₁ first rises through zero at 0.76 eV, but with an ε₂ of 40 that is too damped to count as a plasmon. The lowest zero that is sharp, or has little loss, is the plasmon at 21.61 eV.", "Up to 8 eV, the mean ε₂ of the transitions between bands has a local peak of 40 at 1.0 eV. It is already over 1 at 0.3 eV, the lowest energy that is looked at, so no onset is given. A clear window, in which it stays under 1 just above the plasmon, is looked for only where the plasmon lies under 5 eV.", "At 633 nm, depending on the polarisation, it reflects 54% across c and 62% along c, a contrast of 8 points.", "The absorption of a small sphere of it in water has no strong, clear peak between 0.5 and 5 eV, but rises to 43 μm² per μm³ by 5 eV. The sphere's plasmon needs ε₁ near −3.5 and a small ε₂.", "From 3.94 eV to 5.04 eV, ε₁ is negative for one polarisation and positive for another, and that is the widest of several such stretches. But to count as hyperbolic it has to be larger in size than ε₂ in both, and no such range is 0.05 eV wide. Within that stretch it comes nearest at 4.24 eV, where ε is −2.1 + 14i across c and 2.6 + 10i along c."]}, "run_times": {"this_property": ["r²SCAN single point with independent-particle optics (8 atoms, 676 k-points, 101 bands, k·p interpolation between the k-points): 69 s on 4 vCPUs (AMD EPYC)."]}}